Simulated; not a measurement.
{"title": "Selective deposition: binding and first reactions of TiI₄ [titanium tetraiodide] on Si(100)-(2×1), with one H on each dimer atom", "notation": "A star marks what is bound to the surface.", "series": [{"series": "Selective deposition: TiI₄ [titanium tetraiodide] on each surface", "what_changes": "the surface"}, {"series": "Selective deposition: each precursor on Si(100)-(2×1), with one H on each dimer atom", "what_changes": "the precursor"}], "method": {"slab": "The slab was cut from the bulk crystal, with 7 atomic layers and an H-capped back. The lowest 2 layers and their H are held. For this record DFT relaxed all but the 32 held atoms of the slab's 80 (Si₅₆H₂₄), in a periodic cell of 10.87 by 10.87 Å at 90° (1.18 nm²) that is 30 Å high.", "dft": "Plane-wave PAW DFT, with a cutoff of 510 eV (around which the plane waves fade out), a 2×2 mesh of k-points shifted from Γ by 0.5 and 0.5 of a step, Gaussian smearing of 0.01 eV and a dipole correction. Each gas is one molecule in a box, at the same cutoff. Structures were converged on r²SCAN+rVV10's own forces, to 0.03 eV/Å unless a doubt says otherwise, by our optimiser, in which a learned potential only chooses the next point. Each energy is then a single point with a search for lower electronic states, magnetic ones included. The values in HSE06-D3(BJ), optB88-vdW and rev-vdW-DF2 are such single points on r²SCAN+rVV10's structures, and not those methods' own minima or saddles. The values on a finer k-mesh are single points on the same structures. ωB97M-V was run only where r²SCAN+rVV10 gives the slab a gap of over 1.2 eV in all the states concerned.", "search_for_poses": "Poses of the whole molecule were proposed by the learned potential PET-MAD-S 1.6.0 and another learned potential, from 208 starts and by brief heating. DFT relaxed 6 of the lowest. The bound state is the lowest that stayed whole, of those and of the reactions' own starts, and a lower one may exist.", "search_for_reactions": "The sorts of reaction were chosen by rule, from the molecule's groups and the face's sites. Each was searched with the potential PET-MAD (PET-MAD-S 1.6, learned from r²SCAN without spin), with D3(BJ) added, from many docked starts at a few sites of each kind and from the lowest poses, by climbing from half-made bonds and by driving them. A second search with a learned potential proposed further paths. DFT followed the likeliest paths of the likeliest sorts, going by their tops and by how firmly their products are held. A product is its own path's, and a lower one may lie at another site. A saddle has a negative curvature in DFT, and was followed down on both sides. No barrier was searched for between the gas, the bound state and a path's own start. A lower path, or another reaction altogether, may exist.", "warnings": "The optimiser's points go through the program's interface for dynamics, which can warn of a trajectory's energy whenever the search jumps to an unrelated structure. A real change of electronic state at a given structure shows against its single point, and is then listed as a doubt.", "states": "All of these are r²SCAN+rVV10's, unless a key names another method. An atom's number is its place in the cell, and a bonded neighbour is any atom within about 1.3 times the sum of the covalent radii, which at a saddle can be a mere contact. Energies count from the surface before the step, with any arriving gas far away. An imaginary wavenumber is from DFT's curvature along a direction that the optimiser's model gave, so its size is a lower limit. Bader's charges are left out where their basins were doubtful, and on a slab with covalent bonds between like atoms, where their signs can mislead. Löwdin's are on another scale, and are too positive by the electrons that their orbitals miss, as their mean shows. A slab's gap and edges are those of the whole thin slab at its k-points, surface states and underside included, so they aren't the material's own. Those points omit Γ, so they can overstate even the slab's gap, and serve only to compare states. Where a molecule has no bound empty level, its LUMO is a state of its box. The dipole is the whole cell's, and is positive where its positive end is on top. Lists of vibrations hold the other atoms still, and so can give a smaller imaginary one. Positions are those of the molecule and the atoms that hold it, with the vacuum along +z."}, "known_errors": ["This method's transition states missed our check against measurements: r²SCAN+rVV10 put 18 of 19, mostly of small molecules on silicon and metals, lower against the gas than experiments do, and was off by 0.38 eV on average (76% of their mean size, or 3.7 decades in a rate at 250 °C), and rev-vdW-DF2 by 0.30 eV (59%). A second check judged r²SCAN+rVV10's mean errors by pass marks that we fixed beforehand. Its measurements are mostly of small molecules, and its desorptions mostly of weakly bound ones, near 200 K. The 55 free-energy barriers to desorption from metals were 22% off, mostly too high, which passes, but is no better than guessing one value for all (rev-vdW-DF2 was 30% off, mostly too low, and misses). Without Au and Ag r²SCAN+rVV10's error is 32%, which would miss. The 31 on bare oxides and graphite were 18% off, which passes (rev-vdW-DF2 was 29% off, and misses). The 20 prefactors of desorption were 1.5 decades off, mostly too high, which only just passes, but is no better than guessing one value for all. The 16 free-energy barriers to a first reaction on metals were 26% off, mostly too low, which misses (rev-vdW-DF2 was 26% off, mostly too low, and misses). The 14 free-energy barriers to a layer's decomposition on metals were 51% off, mostly too high, which misses, and is no better than guessing one value for all (rev-vdW-DF2 was 50% off, and misses). The worst was four times too high, in a perfect layer that left its fragments no free site, and 3 more layers gave no value. The 10 chances that a precursor reacts at a collision were 4.2 decades off, too high in 8, which misses, and is no better than guessing one value for all (rev-vdW-DF2 was 4.0 decades off, too high in 8, and misses). About half of those references are our estimates from the dose that saturates a face, whereas the calculation is for its best site. The 12 chances that H₂ or CH₄ reacts at a collision with a metal were 1.6 decades off, too high in 12, which passes (rev-vdW-DF2 was 1.0 decades off, too high in 10, and passes). The 43 full layers' densities were 27% off, which misses. On metals the outcome was right for 42 of 43 molecules that react on heating, and 18 of 27 that leave whole, which misses. Another 5 of its slowest cases hadn't ended. No rate was checked for a precursor of Mo, Ru or Hf, on a native oxide, or for any precursor on a layer.", "In r²SCAN+rVV10, 39 bound states moved by 0.02 eV on average (1% of the binding), and by 0.2 eV at most. The tops of 34 fastest reactions moved by 0.11 eV (11% of the barrier): four were lower by 0.1 to 0.5 eV, and three were higher, the worst by 0.8 and 1.2 eV. Once a slower reaction's top fell by 0.5 eV, which made it the fastest. Both searches share their potentials and their rules for sites, so they can miss the same path.", "Outside the rates, energies are electronic ones, extrapolated to no smearing, with no zero-point, thermal or entropy terms and no spin–orbit coupling. They hold for this slab and coverage, and the slab's size wasn't varied for this case.", "The face is one ideal slab, without steps, defects or impurities other than any that its description names, and it carries one such molecule in each cell.", "These are calculated steps on ideal slabs, and no forecast of whether or where a film grows, even where the methods agree. A rule that we built on such steps called 22 of 50 published cases of selective deposition rightly (44%), where always saying “no selectivity” gets 25.", "Our H-terminated Si(100) is taken to keep all its H, but a dimer's loss of H₂ costs only 2.2 eV on average in r²SCAN+rVV10. So a hot face has some bare dimers, whose reactions are left out, and can outweigh those that are given."], "doubts": ["This is the flat monohydride, whereas a wafer that was last cleaned in HF is rougher and richer in H."], "binding": {"value": {"quantity": "adsorption energy, which is negative where it binds. With its sign turned it's the barrier to desorption, if none lies in the way of adsorption", "eV": {"r²SCAN+rVV10": -0.45, "HSE06-D3(BJ)": -0.81, "optB88-vdW": -0.62, "rev-vdW-DF2": -0.46, "r²SCAN+rVV10 on a finer k-mesh": -0.45}, "agreement": "The slab's 4 methods with dispersion agree on the sign, and span 0.36 eV, or 80% of r²SCAN+rVV10's value."}, "relaxed_poses_above_the_lowest_in_r²SCAN+rVV10_eV": "0.00, 0.00, 0.01, 0.01, 0.02, 0.02. These are the relaxations' own energies, before any search for a lower magnetic state.", "held_by": "no bond or hydrogen bond, going by distances", "shortest_distances_Å": {"its Ti to the face's H": 3.22}, "states": {"the surface alone": {"bonded_neighbours_Å": {"H76": "Si52 1.49", "H80": "Si56 1.49"}, "loewdin_charges_e": {"H76": -0.04, "H80": -0.04, "mean of all atoms": 0.04}, "gap_eV": {"r²SCAN+rVV10": 1.69, "HSE06-D3(BJ)": 2.12}, "band_edges_from_the_vacuum_eV": {"r²SCAN+rVV10": {"highest_filled": -5.24, "lowest_empty": -3.56}, "HSE06-D3(BJ)": {"highest_filled": -5.49, "lowest_empty": -3.37}}, "dipole_e_Å": 0.04}, "the free molecule": {"bonded_neighbours_Å": {"Ti81": "I85 2.54, I83 2.54, I84 2.54, I82 2.54", "I82": "Ti81 2.54", "I83": "Ti81 2.54"}, "loewdin_charges_e": {"Ti81": 0.82, "I82": -0.16, "I83": -0.16, "mean of all atoms": 0.03}, "homo_lumo_gap_eV": {"r²SCAN+rVV10": 2.63, "HSE06-D3(BJ)": 3.38}}, "the bound molecule": {"bonded_neighbours_Å": {"H76": "Si52 1.49", "H80": "Si56 1.49", "Ti81": "I84 2.54, I83 2.54, I82 2.54, I85 2.55", "I82": "Ti81 2.54", "I83": "Ti81 2.54"}, "loewdin_charges_e": {"H76": -0.05, "H80": -0.07, "Ti81": 0.82, "I82": -0.15, "I83": -0.15, "mean of all atoms": 0.04}, "gap_eV": {"r²SCAN+rVV10": 0.86, "HSE06-D3(BJ)": 1.48}, "dipole_e_Å": 0.04}}, "vibrations": {"method": "r²SCAN+rVV10, harmonic, with imaginary wavenumbers written as negative", "moving_atoms": "I4Ti", "zero_point_energy_less_the_reactants_eV": 0.01, "wavenumbers_per_cm": [330, 326, 323, 162, 67, 66, 62, 52, 51, 24, 22, 16, 15, 10, 9]}, "positions_Å": "Si52 -5.95 3.22 14.94; Si56 0.51 2.21 14.93; H76 -5.60 2.84 16.34; H80 0.14 2.58 16.32; Ti81 -0.81 3.52 19.25; I82 0.06 5.57 18.01; I83 -2.86 2.66 18.00; I84 -1.50 4.21 21.60; I85 0.98 1.72 19.39"}, "reactions": [{"sort": "a swap of its I for the hydrogen of the face's Si–H", "equation": "Si–H* + TiI₄ → Si–I* + TiHI₃", "reacting_bonds": {"where_the_path's_search_began": "at a SiH bonded to three Si", "bonds_to_form": ["Si55–I83", "Ti81–H79"], "bonds_to_break": ["Si55–H79"], "bonds_free_to_break_or_stay": ["Ti81–I83"]}, "outcome": "One saddle was found on the path.", "values": [{"quantity": "barrier, from the bound molecule to the highest saddle", "eV": {"r²SCAN+rVV10": 1.06, "HSE06-D3(BJ)": 0.87, "optB88-vdW": 1.08, "rev-vdW-DF2": 1.03, "r²SCAN+rVV10 on a finer k-mesh": 1.06}, "agreement": "The slab's 4 methods with dispersion span 0.21 eV, or 20% of r²SCAN+rVV10's value."}, {"quantity": "energy of the highest saddle, from the reactants apart", "eV": {"r²SCAN+rVV10": 0.61, "HSE06-D3(BJ)": 0.07, "optB88-vdW": 0.46, "rev-vdW-DF2": 0.57, "r²SCAN+rVV10 on a finer k-mesh": 0.61}, "agreement": "The slab's 4 methods with dispersion agree on the sign, and span 0.54 eV, or 89% of r²SCAN+rVV10's value."}, {"quantity": "reaction energy with all the products on the surface, from the reactants apart", "eV": {"r²SCAN+rVV10": 0.22, "HSE06-D3(BJ)": -0.44, "optB88-vdW": 0.12, "rev-vdW-DF2": 0.22, "r²SCAN+rVV10 on a finer k-mesh": 0.22}, "agreement": "The slab's 4 methods with dispersion disagree on the sign, and span 0.66 eV, or 300% of r²SCAN+rVV10's value."}, {"quantity": "reaction energy with the by-product in the gas, from the reactants apart", "eV": {"r²SCAN+rVV10": 0.93, "HSE06-D3(BJ)": 0.71, "optB88-vdW": 0.87, "rev-vdW-DF2": 0.88, "r²SCAN+rVV10 on a finer k-mesh": 0.92}, "agreement": "The slab's 4 methods with dispersion agree on the sign, and span 0.22 eV, or 24% of r²SCAN+rVV10's value."}, {"quantity": "desorption energy of the by-product, which includes the surface's relaxation afterwards, with no barrier searched for", "eV": {"r²SCAN+rVV10": 0.71, "HSE06-D3(BJ)": 1.15, "optB88-vdW": 0.75, "rev-vdW-DF2": 0.67, "r²SCAN+rVV10 on a finer k-mesh": 0.71}, "agreement": "The slab's 4 methods with dispersion agree on the sign, and span 0.48 eV, or 68% of r²SCAN+rVV10's value."}], "states": [{"state": "the path's start", "is": "a minimum", "energy_eV": -0.44, "lengths_Å": {"Si55–I83": 4.52, "Ti81–H79": 3.21, "Si55–H79": 1.49, "Ti81–I83": 2.55}, "bonded_neighbours_Å": {"Si55": "H79 1.49, Si42 2.35, Si47 2.35, Si54 2.41", "H79": "Si55 1.49", "Ti81": "I85 2.54, I82 2.54, I83 2.55, I84 2.55", "I83": "Ti81 2.55"}, "loewdin_charges_e": {"Si55": 0.15, "H79": -0.07, "Ti81": 0.82, "I83": -0.15, "mean of all atoms": 0.04}, "gap_eV": {"r²SCAN+rVV10": 0.84, "HSE06-D3(BJ)": 1.45}, "dipole_e_Å": 0.05}, {"state": "the saddle", "is": "a saddle", "energy_eV": 0.61, "lengths_Å": {"Si55–I83": 2.63, "Ti81–H79": 1.76, "Si55–H79": 2.05, "Ti81–I83": 2.84}, "angles_deg": {"H79–Si55–I83": 72, "Ti81–I83–Si55": 76, "Si55–H79–Ti81": 124, "I83–Ti81–H79": 70}, "imaginary_wavenumber_per_cm": 66, "bonded_neighbours_Å": {"Si55": "Si47 2.35, Si42 2.38, Si54 2.44, I83 2.63", "H79": "Ti81 1.76", "Ti81": "H79 1.76, I84 2.57, I85 2.58, I82 2.58, I83 2.84", "I83": "Si55 2.63, Ti81 2.84"}, "loewdin_charges_e": {"Si55": 0.19, "H79": -0.22, "Ti81": 0.83, "I83": -0.01, "mean of all atoms": 0.04}, "gap_eV": {"r²SCAN+rVV10": 1.25, "HSE06-D3(BJ)": 1.88}, "dipole_e_Å": -0.32}, {"state": "the path's end", "is": "a minimum", "energy_eV": 0.22, "lengths_Å": {"Si55–I83": 2.52, "Ti81–H79": 1.75, "Si55–H79": 2.81, "Ti81–I83": 3.14}, "bonded_neighbours_Å": {"Si55": "Si42 2.33, Si47 2.34, Si54 2.38, I83 2.52", "H79": "Ti81 1.75, Si54 1.88", "Ti81": "H79 1.75, H78 1.92, I85 2.58, I84 2.59, I82 2.61, I83 3.14, Si54 2.87", "I83": "Si55 2.52, Ti81 3.14"}, "loewdin_charges_e": {"Si55": 0.16, "H79": -0.19, "Ti81": 0.83, "I83": -0.02, "mean of all atoms": 0.04}, "gap_eV": {"r²SCAN+rVV10": 1.2, "HSE06-D3(BJ)": 1.9}, "dipole_e_Å": -0.35, "other_bonds_since_the_reactants": "Si54–H79, Si54–Ti81 and H78–Ti81 formed"}, {"state": "the surface after the step", "is": "a minimum", "lengths_Å": {"Si55–I83": 2.48}, "bonded_neighbours_Å": {"Si55": "Si47 2.35, Si42 2.35, Si54 2.41, I83 2.48", "I83": "Si55 2.48"}, "loewdin_charges_e": {"Si55": 0.18, "I83": -0.12, "mean of all atoms": 0.04}, "gap_eV": {"r²SCAN+rVV10": 1.67, "HSE06-D3(BJ)": 2.1}, "band_edges_from_the_vacuum_eV": {"r²SCAN+rVV10": {"highest_filled": -5.43, "lowest_empty": -3.76}, "HSE06-D3(BJ)": {"highest_filled": -5.69, "lowest_empty": -3.59}}, "dipole_e_Å": -0.09}, {"state": "the leaving gas", "is": "a molecule of TiHI₃", "lengths_Å": {"Ti81–H79": 1.67}, "bonded_neighbours_Å": {"H79": "Ti81 1.67", "Ti81": "H79 1.67, I85 2.53, I82 2.53, I84 2.53"}, "loewdin_charges_e": {"H79": -0.21, "Ti81": 0.9, "mean of all atoms": 0.03}, "homo_lumo_gap_eV": {"r²SCAN+rVV10": 2.84, "HSE06-D3(BJ)": 3.68}}], "vibrations_at_its_top": {"method": "r²SCAN+rVV10, harmonic, with imaginary wavenumbers written as negative", "moving_atoms": "HI4SiTi", "zero_point_energy_less_the_reactants_eV": -0.04, "wavenumbers_per_cm": [1425, 810, 563, 359, 324, 300, 281, 256, 231, 121, 88, 74, 67, 64, 58, 37, 30, 24, 17, 11, -48]}, "positions_Å": {"the saddle": "Si42 6.90 9.43 13.70; Si47 9.61 12.18 13.74; Si54 10.37 8.60 14.95; Si55 8.70 10.38 14.95; H79 9.81 10.87 16.60; Ti81 9.31 10.56 18.25; I82 8.30 8.25 18.77; I83 7.08 11.43 16.73; I84 11.83 10.20 18.67; I85 8.78 12.35 20.04", "the surface after the step": "Si42 6.86 9.43 13.71; Si47 9.60 12.17 13.71; Si54 10.37 8.66 14.94; Si55 8.66 10.36 14.89; I83 7.98 11.04 17.18"}}, {"sort": "scission of its Ti–I bond", "equation": "TiI₄ → TiI₃* + I*, opening one of the face's Si–Si bonds", "reacting_bonds": {"where_the_path's_search_began": "with the molecule's Ti brought to a SiH bonded to three Si, and its I to a SiH bonded to three Si, across the bond between those", "bonds_to_form": ["Ti81–Si49", "I83–Si52"], "bonds_to_break": ["Ti81–I83", "Si49–Si52"]}, "outcome": "Three saddles were found on the path.", "values": [{"quantity": "barrier, from the bound molecule to the highest saddle", "eV": {"r²SCAN+rVV10": 1.44, "HSE06-D3(BJ)": 1.22, "optB88-vdW": 1.43, "rev-vdW-DF2": 1.37, "r²SCAN+rVV10 on a finer k-mesh": 1.44}, "agreement": "The slab's 4 methods with dispersion span 0.22 eV, or 15% of r²SCAN+rVV10's value."}, {"quantity": "energy of the highest saddle, from the reactants apart", "eV": {"r²SCAN+rVV10": 0.99, "HSE06-D3(BJ)": 0.41, "optB88-vdW": 0.81, "rev-vdW-DF2": 0.91, "r²SCAN+rVV10 on a finer k-mesh": 0.99}, "agreement": "The slab's 4 methods with dispersion agree on the sign, and span 0.58 eV, or 59% of r²SCAN+rVV10's value."}, {"quantity": "reaction energy with all the products on the surface, from the reactants apart", "eV": {"r²SCAN+rVV10": 0.58, "HSE06-D3(BJ)": -0.04, "optB88-vdW": 0.33, "rev-vdW-DF2": 0.53, "r²SCAN+rVV10 on a finer k-mesh": 0.59}, "agreement": "The slab's 4 methods with dispersion disagree on the sign, and span 0.62 eV, or 107% of r²SCAN+rVV10's value."}], "states": [{"state": "saddle 1", "is": "a saddle", "energy_eV": 0.99, "lengths_Å": {"Ti81–Si49": 2.84, "I83–Si52": 3.77, "Ti81–I83": 2.65, "Si49–Si52": 2.72}, "angles_deg": {"I83–Ti81–Si49": 84, "Si52–Si49–Ti81": 109, "Ti81–I83–Si52": 88, "Si49–Si52–I83": 67}, "imaginary_wavenumber_per_cm": 695, "bonded_neighbours_Å": {"Si49": "H73 1.55, Si41 2.35, Si48 2.38, Si52 2.72, Ti81 2.84", "Si52": "H76 1.49, Si44 2.34, Si43 2.35, Si49 2.72", "Ti81": "I84 2.56, I85 2.58, I82 2.65, I83 2.65, Si49 2.84", "I83": "Ti81 2.65"}, "loewdin_charges_e": {"Si49": 0.0, "Si52": 0.23, "Ti81": 0.81, "I83": -0.22, "mean of all atoms": 0.04}, "gap_eV": {"r²SCAN+rVV10": 1.43, "HSE06-D3(BJ)": 1.95}, "dipole_e_Å": -0.4}, {"state": "the path's end", "is": "a minimum", "energy_eV": 0.58, "lengths_Å": {"Ti81–Si49": 2.59, "I83–Si52": 2.47, "Ti81–I83": 4.63, "Si49–Si52": 4.07}, "bonded_neighbours_Å": {"Si49": "H73 1.51, Si41 2.36, Si48 2.38, Ti81 2.59", "Si52": "H76 1.49, Si43 2.34, Si44 2.36, I83 2.47", "Ti81": "I82 2.53, I84 2.54, I85 2.55, Si49 2.59", "I83": "Si52 2.47"}, "loewdin_charges_e": {"Si49": -0.11, "Si52": 0.29, "Ti81": 0.85, "I83": -0.1, "mean of all atoms": 0.04}, "gap_eV": {"r²SCAN+rVV10": 1.06, "HSE06-D3(BJ)": 1.74}, "dipole_e_Å": -0.05}]}, {"sort": "exchange of its I with the face's Si–H", "equation": "Si–H* + TiI₄ → Si–TiI₃* + HI", "reacting_bonds": {"where_the_path's_search_began": "at a SiH bonded to three Si, with that group's own hydrogen", "bonds_to_form": ["H79–I83", "Ti81–Si55"], "bonds_to_break": ["Si55–H79"], "bonds_free_to_break_or_stay": ["Ti81–I83"]}, "outcome": "One saddle was found on the path.", "values": [{"quantity": "barrier, from the bound molecule to the highest saddle", "eV": {"r²SCAN+rVV10": 1.7, "HSE06-D3(BJ)": 1.41, "optB88-vdW": 1.68, "rev-vdW-DF2": 1.64, "r²SCAN+rVV10 on a finer k-mesh": 1.7}, "agreement": "The slab's 4 methods with dispersion span 0.29 eV, or 17% of r²SCAN+rVV10's value."}, {"quantity": "energy of the highest saddle, from the reactants apart", "eV": {"r²SCAN+rVV10": 1.25, "HSE06-D3(BJ)": 0.6, "optB88-vdW": 1.06, "rev-vdW-DF2": 1.18, "r²SCAN+rVV10 on a finer k-mesh": 1.25}, "agreement": "The slab's 4 methods with dispersion agree on the sign, and span 0.65 eV, or 52% of r²SCAN+rVV10's value."}, {"quantity": "reaction energy with all the products on the surface, from the reactants apart", "eV": {"r²SCAN+rVV10": 0.82, "HSE06-D3(BJ)": 0.19, "optB88-vdW": 0.59, "rev-vdW-DF2": 0.74, "r²SCAN+rVV10 on a finer k-mesh": 0.83}, "agreement": "The slab's 4 methods with dispersion agree on the sign, and span 0.63 eV, or 77% of r²SCAN+rVV10's value."}, {"quantity": "reaction energy with the by-product in the gas, from the reactants apart", "eV": {"r²SCAN+rVV10": 1.08, "HSE06-D3(BJ)": 0.6, "optB88-vdW": 0.93, "rev-vdW-DF2": 1.01, "r²SCAN+rVV10 on a finer k-mesh": 1.08}, "agreement": "The slab's 4 methods with dispersion agree on the sign, and span 0.48 eV, or 44% of r²SCAN+rVV10's value."}, {"quantity": "desorption energy of the by-product, which includes the surface's relaxation afterwards, with no barrier searched for", "eV": {"r²SCAN+rVV10": 0.26, "HSE06-D3(BJ)": 0.41, "optB88-vdW": 0.34, "rev-vdW-DF2": 0.27, "r²SCAN+rVV10 on a finer k-mesh": 0.25}, "agreement": "The slab's 4 methods with dispersion agree on the sign, and span 0.15 eV, or 58% of r²SCAN+rVV10's value."}], "notes": ["Where two minima follow each other on the path, the saddle between them wasn't located. They can differ in conformation or in bonding."], "states": [{"state": "the saddle", "is": "a saddle", "energy_eV": 1.25, "lengths_Å": {"H79–I83": 1.7, "Ti81–Si55": 2.63, "Si55–H79": 2.3, "Ti81–I83": 3.26}, "angles_deg": {"Si55–H79–I83": 175, "Ti81–I83–H79": 44, "H79–Si55–Ti81": 56, "I83–Ti81–Si55": 85}, "imaginary_wavenumber_per_cm": 51, "bonded_neighbours_Å": {"Si55": "Si47 2.39, Si42 2.40, Si54 2.43, Ti81 2.63", "H79": "I83 1.70", "Ti81": "I82 2.55, I85 2.59, I84 2.59, I83 3.26, Si55 2.63", "I83": "H79 1.70, Ti81 3.26"}, "loewdin_charges_e": {"Si55": -0.19, "H79": 0.04, "Ti81": 0.84, "I83": 0.03, "mean of all atoms": 0.04}, "gap_eV": {"r²SCAN+rVV10": 0.75, "HSE06-D3(BJ)": 1.38}, "dipole_e_Å": -0.03}, {"state": "the path's end", "is": "a minimum", "energy_eV": 0.83, "lengths_Å": {"H79–I83": 1.62, "Ti81–Si55": 2.55, "Si55–H79": 4.81, "Ti81–I83": 5.81}, "bonded_neighbours_Å": {"Si55": "Si42 2.37, Si47 2.38, Si54 2.43, Ti81 2.55", "H79": "I83 1.62", "Ti81": "I85 2.54, I82 2.54, I84 2.56, Si55 2.55", "I83": "H79 1.62"}, "loewdin_charges_e": {"Si55": -0.19, "H79": 0.09, "Ti81": 0.84, "I83": -0.03, "mean of all atoms": 0.04}, "gap_eV": {"r²SCAN+rVV10": 1.07, "HSE06-D3(BJ)": 1.74}, "dipole_e_Å": -0.09}, {"state": "the surface after the step", "is": "a minimum", "lengths_Å": {"Ti81–Si55": 2.55}, "bonded_neighbours_Å": {"Si55": "Si42 2.38, Si47 2.38, Si54 2.43, Ti81 2.55", "Ti81": "I85 2.54, I82 2.54, I84 2.55, Si55 2.55"}, "loewdin_charges_e": {"Si55": -0.19, "Ti81": 0.85, "mean of all atoms": 0.04}, "gap_eV": {"r²SCAN+rVV10": 1.08, "HSE06-D3(BJ)": 1.74}, "band_edges_from_the_vacuum_eV": {"r²SCAN+rVV10": {"highest_filled": -5.36, "lowest_empty": -4.28}, "HSE06-D3(BJ)": {"highest_filled": -5.62, "lowest_empty": -3.88}}, "dipole_e_Å": -0.04}]}], "rates": {"about": "Rates are by transition-state theory, from each named method's energies on r²SCAN+rVV10's structures, with a value for each temperature. The spread is the range of the methods' logarithms. rev-vdW-DF2 and optB88-vdW are close kin, so their agreement shows little. Gases are ideal, with their translation, rigid rotation, symmetry number and spin. Calculated vibrations are r²SCAN+rVV10's harmonic ones, of the whole molecule and of the surface's light atoms that it engages. A small imaginary one counts as real, and any under 50 cm⁻¹ is raised to that. Estimated vibrations come from a rule of ours, which turns a gas's rigid motions into soft vibrations and is fitted to calculated ones, so their prefactors are only typical ones. On 919 calculated states, most of them outside that fit, it misses the free energy's thermal part by 12% on average (about 13-fold in a rate at 280 °C), and by far more with bulky ligands, so it's shifted to match a like calculated state where there is one. Every site is taken to cover 0.2 nm², to match the calculated one, to ignore its neighbours and to trap each molecule that strikes it while it's empty. Desorption follows from that by detailed balance. “At once” marks a constant over kT/h, about 10¹³ s⁻¹, where this theory fails and no spread is given. A reaction's rate is how fast an unreacted site is converted for good, if that were its only reaction. A product can fall back until its by-product leaves, or until a further step uses it up, which is assumed to take a second. Only the time that a site spends unreacted is counted, so a rate can exceed that step's. The rate includes the wait for a molecule, so it can't exceed the collisions, and methods that all reach that limit may still differ on the barrier. Tunnelling, other conformers and a weakly bound molecule's free gliding are left out, so the spread isn't the whole error. These are single steps on an ideal face, and not rates of growth.", "celsius": [150, 250, 350, 450], "gas_pressure_Pa": 10, "log10_collisions_with_a_site_per_second": [4.0, 4.0, 4.0, 3.9], "the_whole_molecule": {"vibrations": "calculated", "entropy_of_adsorption_J_per_mol_K_at_250_C_and_1_bar": -181, "desorption": {"log10_rate_constant_per_second": {"r²SCAN+rVV10": ["at once", "at once", "at once", "at once"], "rev-vdW-DF2": ["at once", "at once", "at once", "at once"], "optB88-vdW": [11.2, 12.3, "at once", "at once"], "HSE06-D3(BJ)": [9.0, 10.6, 11.6, 12.4]}}, "log10_share_of_sites_taken_if_it_did_not_react": {"r²SCAN+rVV10": [-9.2, -10.0, -10.6, -10.9], "rev-vdW-DF2": [-9.1, -9.9, -10.5, -10.9], "optB88-vdW": [-7.1, -8.4, -9.2, -9.7], "HSE06-D3(BJ)": [-4.9, -6.6, -7.7, -8.5], "spread": [4.3, 3.4, 2.9, 2.4]}}, "reactions": [{"equation": "Si–H* + TiI₄ → Si–I* + TiHI₃", "vibrations": "calculated", "over_its_transition_state_from_the_bound_molecule": {"log10_prefactor_per_second_at_250_C": 12.2, "arrhenius_activation_energy_eV_at_250_C": {"r²SCAN+rVV10": 1.02, "rev-vdW-DF2": 0.99, "optB88-vdW": 1.04, "HSE06-D3(BJ)": 0.83}, "log10_rate_constant_per_second": {"r²SCAN+rVV10": [0.0, 2.4, 3.9, 5.1], "rev-vdW-DF2": [0.3, 2.6, 4.1, 5.2], "optB88-vdW": [-0.2, 2.2, 3.8, 4.9], "HSE06-D3(BJ)": [2.3, 4.2, 5.4, 6.4], "spread": [2.5, 2.0, 1.6, 1.5]}}, "log10_reverse_rate_constant_per_second": {"r²SCAN+rVV10": [8.0, 8.9, 9.4, 9.9], "rev-vdW-DF2": [8.4, 9.2, 9.7, 10.1], "optB88-vdW": [8.7, 9.4, 9.9, 10.3], "HSE06-D3(BJ)": [6.7, 7.8, 8.5, 9.1], "spread": [2.0, 1.6, 1.4, 1.2]}, "desorption_of_its_by_product": {"log10_prefactor_per_second_at_250_C": 18.5, "arrhenius_activation_energy_eV_at_250_C": {"r²SCAN+rVV10": 0.59, "optB88-vdW": 0.63, "HSE06-D3(BJ)": 1.03}, "log10_rate_constant_per_second": {"r²SCAN+rVV10": [11.4, 12.8, "at once", "at once"], "rev-vdW-DF2": [11.9, "at once", "at once", "at once"], "optB88-vdW": [10.9, 12.4, "at once", "at once"], "HSE06-D3(BJ)": [6.2, 8.5, 10.1, 11.2], "spread": [5.7, null, null, null]}}, "log10_chance_that_a_colliding_molecule_reacts_before_it_leaves": {"r²SCAN+rVV10": [-13.2, -11.7, -10.6, -9.8], "rev-vdW-DF2": [-12.8, -11.3, -10.3, -9.5], "optB88-vdW": [-11.4, -10.2, -9.4, -8.7], "HSE06-D3(BJ)": [-7.3, -6.5, -6.2, -6.0], "spread": [5.9, 5.2, 4.4, 3.8]}, "log10_rate_per_site_per_second_if_it_were_the_only_reaction": {"r²SCAN+rVV10": [-9.2, -7.7, -6.6, -5.9], "rev-vdW-DF2": [-8.7, -7.3, -6.4, -5.6], "optB88-vdW": [-7.3, -6.2, -5.4, -4.8], "HSE06-D3(BJ)": [-3.3, -2.5, -2.3, -2.1], "spread": [5.9, 5.2, 4.3, 3.8]}}, {"equation": "TiI₄ → TiI₃* + I*, opening one of the face's Si–Si bonds", "note": "By r²SCAN+rVV10 at 150 °C its product mostly falls back, so its rate rests on the assumed further step, and would be higher if that is quicker.", "vibrations": "calculated and estimated", "over_its_transition_state_from_the_bound_molecule": {"log10_prefactor_per_second_at_250_C": 12.2, "log10_rate_constant_per_second": {"r²SCAN+rVV10": [-5.1, -1.8, 0.4, 2.0], "rev-vdW-DF2": [-4.3, -1.1, 1.0, 2.5], "optB88-vdW": [-5.1, -1.8, 0.5, 2.1], "HSE06-D3(BJ)": [-2.5, 0.3, 2.2, 3.6], "spread": [2.6, 2.1, 1.8, 1.6]}}, "log10_rate_per_site_per_second_if_it_were_the_only_reaction": {"r²SCAN+rVV10": [-22.1, -20.6, -19.6, -18.9], "rev-vdW-DF2": [-21.4, -20.1, -19.2, -18.5], "optB88-vdW": [-19.1, -18.2, -17.6, -17.1], "HSE06-D3(BJ)": [-14.6, -14.6, -14.6, -14.5], "spread": [7.5, 6.0, 5.0, 4.4]}}, {"equation": "Si–H* + TiI₄ → Si–TiI₃* + HI", "vibrations": "calculated and estimated", "over_its_transition_state_from_the_bound_molecule": {"log10_prefactor_per_second_at_250_C": 12.2, "log10_rate_constant_per_second": {"r²SCAN+rVV10": [-7.6, -3.8, -1.3, 0.6], "rev-vdW-DF2": [-6.9, -3.2, -0.8, 1.0], "optB88-vdW": [-7.4, -3.7, -1.1, 0.7], "HSE06-D3(BJ)": [-4.1, -1.0, 1.1, 2.7], "spread": [3.5, 2.8, 2.4, 2.1]}}, "log10_rate_per_site_per_second_if_it_were_the_only_reaction": {"r²SCAN+rVV10": [-16.8, -13.9, -11.8, -10.4], "rev-vdW-DF2": [-15.9, -13.1, -11.2, -9.8], "optB88-vdW": [-14.6, -12.0, -10.3, -9.0], "HSE06-D3(BJ)": [-9.0, -7.6, -6.6, -5.8], "spread": [7.8, 6.3, 5.2, 4.6]}}]}, "run_times": ["placing of the adsorbate's starts, by geometry alone: 2 s on 4 vCPUs (Intel Xeon).", "relaxations with a learned potential, and not DFT, 2 runs (85 atoms): 1 to 21 s each on one shared H100.", "anneals by molecular dynamics, and relaxations with a learned potential, and not DFT, 4 runs (80 to 85 atoms): 37 to 46 s each on one shared H100.", "search for poses with the learned potential PET-MAD-S 1.6.0 and D3 (85 atoms): 536 s on 16 vCPUs (Intel Xeon).", "r²SCAN+rVV10 relaxation, with the learned potential PET-MAD choosing the steps, 14 runs (80 to 85 atoms): 30 to 151 s each on 16 vCPUs (AMD EPYC, Intel Xeon).", "r²SCAN+rVV10 single point, with a search for lower electronic states, 25 runs (80 to 85 atoms): 46 to 468 s each on 16 vCPUs (AMD EPYC, Intel Xeon).", "r²SCAN+rVV10 relaxation of a molecule in the DFT code, with the learned potential PET-MAD choosing the steps, 3 runs (2 to 5 atoms): 20 to 37 s each on 8 vCPUs (AMD EPYC, Intel Xeon).", "r²SCAN+rVV10 single point of a molecule in the DFT code, with a search for lower electronic states, 6 runs (2 to 5 atoms): 25 to 277 s each on 8 vCPUs (AMD EPYC, Intel Xeon).", "search for the step's paths with the learned potential PET-MAD and D3(BJ), 3 runs (85 atoms): 387 to 3,432 s each on 16 vCPUs (AMD EPYC, Intel Xeon).", "first guesses at the step's saddles with the learned potential PET-MAD and D3(BJ), 3 runs (85 atoms): 138 to 319 s each on 16 vCPUs (AMD EPYC, Intel Xeon).", "searches for saddles and their ends with a learned potential, and not DFT, 9 runs (85 atoms): 5 to 287 s each on one shared H100.", "turning groups about their bonds, with no energies, 3 runs: 2 to 3 s each on 4 vCPUs (AMD EPYC).", "checks of the proposed structures with the learned potential PET-MAD and D3(BJ), 3 runs (85 atoms): 46 to 60 s each on 8 vCPUs (Intel Xeon).", "r²SCAN+rVV10 search for saddles and their ends in the DFT code, with the learned potential PET-MAD choosing the steps, 3 runs (85 atoms): 384 to 1,051 s each on 32 vCPUs (AMD EPYC).", "rev-vdW-DF2 single point of a molecule in the DFT code, with a search for lower electronic states, 3 runs (2 to 5 atoms): 26 to 72 s each on 8 vCPUs (Intel Xeon).", "optB88-vdW single point of a molecule in the DFT code, with a search for lower electronic states, 3 runs (2 to 5 atoms): 25 to 76 s each on 8 vCPUs (Intel Xeon).", "HSE06-D3(BJ) single point of a molecule in the DFT code, with a search for lower electronic states, 2 runs (5 atoms): 41 to 76 s each on 16 vCPUs (Intel Xeon).", "rev-vdW-DF2 single point, with a search for lower electronic states, 2 runs (80 to 85 atoms): 31 to 78 s each on 16 vCPUs (AMD EPYC).", "optB88-vdW single point, with a search for lower electronic states, 2 runs (80 to 85 atoms): 44 to 317 s each on 16 vCPUs (AMD EPYC, Intel Xeon).", "HSE06-D3(BJ) single point, with a search for lower electronic states (80 atoms): 17 s on one H200.", "rev-vdW-DF2 single points on 4 structures in the DFT code, with a search for lower electronic states, 2 runs (85 atoms): 307 to 498 s each on 16 vCPUs (AMD EPYC, Intel Xeon).", "optB88-vdW single points on 4 structures in the DFT code, with a search for lower electronic states, 2 runs (85 atoms): 308 to 1,142 s each on 16 vCPUs (AMD EPYC, Intel Xeon).", "HSE06-D3(BJ) single points on 4 structures in the DFT code, with a search for lower electronic states, 2 runs (85 atoms): 1,260 to 2,553 s each on 16 vCPUs (AMD EPYC, Intel Xeon).", "r²SCAN+rVV10 single points on 4 structures in the DFT code, with a search for lower electronic states, 2 runs (85 atoms): 1,990 to 2,897 s each on 16 vCPUs (Intel Xeon).", "rev-vdW-DF2 single points on 5 structures in the DFT code, with a search for lower electronic states (85 atoms): 888 s on 16 vCPUs (Intel Xeon).", "optB88-vdW single points on 5 structures in the DFT code, with a search for lower electronic states (85 atoms): 824 s on 16 vCPUs (Intel Xeon).", "HSE06-D3(BJ) single points on 5 structures in the DFT code, with a search for lower electronic states (85 atoms): 2,107 s on 16 vCPUs (AMD EPYC).", "r²SCAN+rVV10 single points on 5 structures in the DFT code, with a search for lower electronic states (85 atoms): 4,453 s on 16 vCPUs (Intel Xeon).", "HSE06-D3(BJ) single point of a molecule in the DFT code, with a search for lower electronic states (2 atoms): 27 s on 8 vCPUs (Intel Xeon).", "r²SCAN+rVV10 force constants by finite differences in the DFT code, 6 runs (80 to 85 atoms): 96 to 1,479 s each on 16 vCPUs (AMD EPYC, Intel Xeon).", "r²SCAN+rVV10 force constants by finite differences in the DFT code, 2 runs (5 atoms): 85 to 106 s each on 8 vCPUs (AMD EPYC).", "HSE06-D3(BJ) single point, with a search for lower electronic states (85 atoms): 1,147 s on 16 vCPUs (Intel Xeon)."]}